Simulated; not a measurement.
{"molecule": "SnBr2I", "what": "The cross section and rate for the ionisation of dibromoiodotin by electrons, with its polarisability, in the gas", "formula": "Br2ISn", "about": "Each species is calculated as one molecule in vacuum, in its lowest form found. Molecules are chosen to fill series, and some have never been made.", "series": ["The ions of MBr2I, in the gas", "The ions of SnIX2, in the gas", "The ions of SnBr2X, in the gas", "The ions of SnBrₙI, in the gas", "The ions of SnBr₃₋ₙIₙ, in the gas", "The ions of SnBr2Iₙ, in the gas"], "method": {"structure": "The lowest form found of the neutral, a doublet, from starts that the learned potential OrbMol-v2 proposed. It was relaxed in ωB97X-D3(BJ), in PySCF.", "cross_section": "The binary-encounter-Bethe (BEB) model of Kim and Rudd (Phys. Rev. A 50, 3954), a formula with no fitted constant, on the binding and kinetic energies of Hartree–Fock orbitals from PySCF 2.15.1. Those are in def2-TZVP. The level with the largest share (90%) of the orbital that ωB97X-D3(BJ)'s ion lacks is moved to ωB97M-V's vertical ionisation energy, as is any that lies above that, and the others keep Hartree–Fock's energies, which are often too deep. The rates depend strongly on those levels, so they're rougher than the peak. It's the total over all the ions that a collision gives, but leaves out excitation followed by autoionisation. Orbitals of like energies are listed together. Atoms beyond Ne have that basis uncontracted, and SBKJC core potentials, after Huo and Kim (Chem. Phys. Lett. 319, 576). Ionisation from those cores is left out.", "on_G₀W₀'s_levels": "The same sum, on ωB97X-D3(BJ)'s orbitals in that basis, with their binding energies from PySCF's G₀W₀ (density-fitted, by analytic continuation), and with no level moved. Each estimates a band of the photoelectron spectrum, without spin–orbit coupling, though beyond about 20 eV a real band often breaks up into satellites. Levels that DFT puts deeper than 40 eV only keep DFT's energies, and are marked so. A level's make-up is Löwdin's, in the free atoms' orbitals. Each spin has levels of its own, which only roughly stand for the ion's multiplets.", "dipole_and_polarisability": "ωB97M-V without its VV10 term, in PySCF, with all electrons in x2c-TZVPPall and diffuse functions. The polarisability is the electronic part alone, from the dipole in small static fields."}, "checks_against_measurements": ["On 13 measured peak cross sections of main-group molecules (etchants, CO2 and halides of Si, Ga, Ge and Sn), BEB on Hartree–Fock's levels is off by a mean of 1.54 Å² (20.6%), and it misses the limits that were set beforehand (20% in values, 50% in their differences, and 85% of those with the right sign). Its mean signed error is -9.8%, and its largest is 3.71 Å². Its differences between related molecules are 38% off, and 10 of the 11 that are clearly not zero have the right sign. On those 13, BEB on G₀W₀'s levels is off by 22.7%, and misses the limits too. On 7 more (alcohols, oxides of nitrogen and C2H2), which are too few to judge, the two are off by 12.5% and 20.6%, or 16.1% and 19.5% with a rough value for SiMe4.", "The rates, and the cross sections away from the peak, aren't checked.", "On 240 measured photoelectron bands up to 20 eV, of 50 small closed-shell molecules with no metal (matched in order), G₀W₀ is off by a mean of 0.24 eV (1.6%) and at most 1.0 eV, which passes the limit of 3% that was set beforehand. On 58 measured first bands of closed shells, many with heavy atoms, G₀W₀ is off by a mean of 0.15 eV (1.3%) and at most 0.5 eV, which passes the limit of 3% that was set beforehand. Radicals' aren't checked.", "On 16 measured polarisabilities (of hydrides, halides, three metallocenes and OsO4), ωB97M-V is off by a mean of 0.31 Å³ (3.6%), which passes the limit of 6% that was set beforehand, as do its trends. It had no case like this one, so this counts as unchecked."], "vertical_ionisation_energy_eV": {"ωB97M-V": 8.8, "PBE0-D3(BJ)": 8.71, "r²SCAN-D4": 8.7, "B2GP-PLYP-D3(BJ)": 8.67, "CCSD(T)": 8.67}, "Hartree–Fock_orbitals_[binding_eV,kinetic_eV,electrons]": [[9.5, 15.1, 1, "moved to the ionisation energy"], [10.7, 13.7, 3], [10.9, 14.2, 1], [11.4, 16.4, 1], [11.5, 18.1, 3], [11.9, 17.0, 2], [12.1, 15.6, 1], [12.7, 14.4, 2], [13.1, 14.9, 2], [13.6, 16.3, 1], [16.7, 12.0, 1], [17.8, 11.1, 1], [24.8, 9.9, 2], [28.1, 12.9, 3], [28.6, 12.2, 1]], "BEB_cross_section_Å²": {"10 eV": 0.162, "12 eV": 0.992, "15 eV": 4.05, "20 eV": 8.5, "30 eV": 13.4, "50 eV": 16.4, "70 eV": 16.3, "100 eV": 15.0, "200 eV": 10.9, "500 eV": 6.01, "1000 eV": 3.54}, "its_peak": {"eV": 58, "Å²": 16.5}, "BEB_rate_coefficient_for_Maxwellian_electrons_m³_per_s": {"kT = 2 eV": {"value": 6.3e-16, "with_the_methods'_highest_and_lowest_ionisation_energies": [6.3e-16, 6.5e-16]}, "kT = 3 eV": {"value": 5e-15, "with_the_methods'_highest_and_lowest_ionisation_energies": [5e-15, 5e-15]}, "kT = 5 eV": {"value": 3e-14, "with_the_methods'_highest_and_lowest_ionisation_energies": [3e-14, 3e-14]}, "kT = 10 eV": {"value": 1.4e-13, "with_the_methods'_highest_and_lowest_ionisation_energies": [1.4e-13, 1.4e-13]}}, "on_G₀W₀'s_levels": {"G₀W₀_levels_[binding_eV,kinetic_eV,electrons,make-up]": [[9.0, 15.7, 1, "31% Br 4p, 23% I 5p"], [10.2, 14.3, 3, "83% I 5p"], [10.4, 14.7, 1, "75% I 5p, 23% Br 4p"], [10.9, 17.8, 4, "90% Br 4p"], [11.1, 17.0, 2, "85% Br 4p"], [11.5, 15.0, 1, "76% Br 4p"], [11.8, 14.3, 1, "68% Br 4p, 20% Sn 5p"], [12.1, 14.0, 1, "46% Br 4p, 30% I 5p"], [12.4, 15.7, 1, "73% Br 4p"], [12.5, 14.1, 1, "39% Br 4p, 38% I 5p"], [12.7, 16.3, 1, "77% Br 4p"], [15.7, 11.8, 1, "41% Sn 5s, 33% Br 4p"], [16.2, 11.2, 1, "47% Sn 5s, 28% Br 4p"], [21.5, 10.1, 2, "84% I 5s"], [24.0, 13.1, 3, "88% Br 4s"], [24.4, 12.3, 1, "84% Br 4s"]], "BEB_cross_section_Å²": {"10 eV": 0.129, "12 eV": 1.52, "15 eV": 5.1, "20 eV": 9.91, "30 eV": 15.3, "50 eV": 18.2, "70 eV": 17.9, "100 eV": 16.4, "200 eV": 11.9, "500 eV": 6.49, "1000 eV": 3.81}, "its_peak": {"eV": 55, "Å²": 18.3}, "BEB_rate_coefficient_for_Maxwellian_electrons_m³_per_s": {"kT = 2 eV": 8.1e-16, "kT = 3 eV": 6.2e-15, "kT = 5 eV": 3.6e-14, "kT = 10 eV": 1.6e-13}, "agreement": "Its first level, at 8.97 eV, is 1% above ωB97M-V's vertical ionisation energy without its spin–orbit shift. Its peak is 11% above that on Hartree–Fock's levels, and its rate at kT = 3 eV is 24% above theirs."}, "in_ωB97M-V": {"dipole_moment_D": 1.6, "mean_polarisability_Å³": 18.8}, "atoms_in_ωB97X-D3(BJ)_Å": "Sn 0.000 0.000 0.000; Br -0.165 1.890 -1.572; Br -1.368 0.601 1.959; I 2.519 -0.255 0.764", "run_times": ["ωB97X-D3(BJ) relaxations of a neutral species, with its vibrations, and its single points in four functionals and with spin–orbit coupling, and its ions at that structure, its Hartree–Fock orbitals and its dipole in small fields, in PySCF (4 atoms): 786 s on 8 vCPUs (AMD EPYC).", "ωB97X-D3(BJ) single points of a neutral and its cation, with the neutral's Hartree–Fock orbitals and G0W0 levels, in PySCF (4 atoms): 112 s on 4 vCPUs (Intel Xeon)."]}